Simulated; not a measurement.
{"formula": "KAg3ZrS4", "space_group": "P-43m", "property": "Bader charges", "method": {"name": "r²SCAN+rVV10, with Bader's analysis of the density", "program": "our DFT code", "known_error": "In our tests on over 100 crystals, our DFT code's and VASP's mean charges of an element differed by 0.01 e in the median, and by about 0.3 e at most, in perchlorates, where our DFT code's match a calculation with all the electrons."}, "notes": ["A Bader charge is not an oxidation state: in a salt it's usually smaller, and in an alloy it also counts how the atoms share the space.", "Our own script averages the atoms' charges, and gives any maximum of the density on a bond between two like atoms of a non-metal or metalloid to those atoms.", "The remaining notes are on the crystal's structure and ground state.", "r²SCAN+rVV10 puts Cu's and Ag's filled d levels too high, so such a compound's gap is typically 0.6 to 1.1 eV too narrow, and can close."], "values": {"mean_charges_e": {"K": 0.84, "Ag": 0.35, "Zr": 1.98, "S": -0.97}, "mean_basin_volumes_Å3": {"K": 23.1, "Ag": 25.0, "Zr": 13.7, "S": 32.0}}, "structure": {"cell": {"a": 6.224}, "sites": [["K", "1a", 0, 0, 0], ["Ag", "3c", 0, 0.5, 0.5], ["Zr", "1b", 0.5, 0.5, 0.5], ["S", "4e", 0.2764, 0.2764, 0.2764]], "relaxed_in": "r²SCAN+rVV10", "starting_structure": "a calculated one from the Open Quantum Materials Database"}, "ground_state": {"method": "r²SCAN+rVV10", "program": "our DFT code", "energy_above_hull_meV_per_atom": 75, "magnetic_order": "none"}, "run_times": {"this_property": ["Our DFT code, r²SCAN+rVV10 single point with Bader charges (9 atoms, 256 k-points): 46 s on 4 vCPUs (Intel Xeon)."]}}